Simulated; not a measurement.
{"formula": "LaIrPtGe2", "space_group": "P4/nmm", "property": "orbital make-up of the electronic states", "method": {"name": "r²SCAN, with Löwdin's projections of the states", "program": "our DFT code", "known_error": "In our tests on 61 crystals, our DFT code and VASP agreed within 0.05 eV on a centre and 1 point on a share nine times in ten, but another choice of orbitals often changes a share by 10 to 60% of itself, and typically moves a centre by 0.1 eV, or by 0.3 for an early metal's d and 0.7 for a metal's p."}, "notes": ["Our DFT code projects the states on free atoms' orbitals, made orthogonal by Löwdin's method, and our own script averages over energy, so counts and shares are approximate.", "A shell's centre is the mean energy of the middle 80% of its filled states, over all its element's atoms, and its marks are the means around their 10% and 90% points. Its count includes its share of the bonds, so a formally empty shell has one too.", "Energies are from the Fermi level, and states are counted down to −12 eV, or −17 for La 5d, Ge 4s and Ge 4p. A shell may have gaps between its marks, so its centre is a mean and needn't be a level. Weight in a distant band can pull a mark far out, and the centre too.", "Densities of states are of both spins, and are converged to about 5%, except beside narrow peaks and in dips. Those at the Fermi level are averaged over about 0.1 eV, so beside a steep edge they take in its tail.", "The rest of the states lies in shells that aren't named, such as most elements' outer s, or in no orbital, as between the atoms. Most metals' empty p shells aren't projected on, so their neighbours' counts and shares take in part of that weight.", "The d shell of La is wide enough to take in part of the neighbours' states, so its weight in the filled states and at the Fermi level can be too high.", "The f shell of La is empty in the free atom, so its count is mixed in from other states, and its weight in the filled states and at the Fermi level depends much on the projection.", "These states are calculated without spin–orbit coupling, which would split Ir 5d and Pt 5d."], "structure": {"origin_choice": 2, "cell": {"a": 4.295, "c": 10.291}, "sites": [["La", "2c", 0.25, 0.25, 0.2532], ["Ir", "2a", 0.75, 0.25, 0], ["Pt", "2c", 0.25, 0.25, 0.6293], ["Ge", "2b", 0.75, 0.25, 0.5], ["Ge", "2c", 0.25, 0.25, 0.8739]], "relaxed_in": "r²SCAN", "starting_structure": "a calculated one from the Open Quantum Materials Database"}, "values": {"filled_shells": {"La 5d": {"electrons_per_atom": 2.1, "centre_eV": -3.0, "lower_mark_eV": -8.4, "upper_mark_eV": -0.5}, "La 4f": {"electrons_per_atom": 0.2, "centre_eV": -2.25, "lower_mark_eV": -5.6, "upper_mark_eV": -0.4}, "Ir 5d": {"electrons_per_atom": 8.0, "centre_eV": -3.19, "lower_mark_eV": -5.5, "upper_mark_eV": -1.5}, "Pt 5d": {"electrons_per_atom": 8.9, "centre_eV": -4.13, "lower_mark_eV": -6.0, "upper_mark_eV": -2.2}, "Ge 4s": {"electrons_per_atom": 1.4, "centre_eV": -9.34, "lower_mark_eV": -11.1, "upper_mark_eV": -3.0}, "Ge 4p": {"electrons_per_atom": 2.7, "centre_eV": -3.99, "lower_mark_eV": -6.7, "upper_mark_eV": -0.9}}, "states_at_the_fermi_level_per_eV_per_atom": 0.35, "mean_states_per_eV_per_atom_in_ranges_from_the_fermi_level": {"−1.5 to 0 eV": 0.45, "−0.3 to 0 eV": 0.33, "0 to 0.3 eV": 0.42, "0 to 1.5 eV": 0.45}, "shares_at_the_fermi_level_percent": {"La 5d": 31, "Ge 4p": 27, "Ir 5d": 15, "Pt 5d": 11, "Ge 4s": 6, "La 4f": 4, "the rest": 7}, "states_at_the_fermi_level_per_eV_per_atom_of_its_element": {"La 5d": 0.53, "La 4f": 0.067, "Ir 5d": 0.25, "Pt 5d": 0.19, "Ge 4s": 0.049, "Ge 4p": 0.24}}, "ground_state": {"method": "r²SCAN", "program": "our DFT code", "energy_above_hull_meV_per_atom": 0, "magnetic_order": "none"}, "notes_on_the_results": {"notes": ["Within 1.5 eV of the Fermi level the density of states, per eV and atom and averaged over about 0.1 eV, is highest (0.65) at +0.75 eV. Within 1.5 eV of the Fermi level it is lowest (0.30) at −0.40 eV."]}, "run_times": {"this_property": ["Our DFT code, r²SCAN single point with density of states (10 atoms, 256 k-points, 1,575-point k-mesh for the density of states): 19 s on 16 vCPUs (AMD EPYC)."]}}